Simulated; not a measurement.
{"formula": "Ti3SnO8", "space_group": "Immm", "property": "a calculation that gave no result", "of": {"calculation": "a search for hops in a learned potential", "settings": {"ion": "O", "by": "interstitial"}}, "method": {"name": "a search for hops in a learned potential, for the crystal as relaxed in r²SCAN", "program": "UPET 0.3.1, and the DFT code"}, "notes": ["The remaining notes are on the crystal's structure and ground state.", "Another structure of this formula, one from Alexandria in space group P2, lies 14 meV per atom below the crystal.", "The gap in r²SCAN is typically 20 to 30% too narrow, by our tests."], "structure": {"cell": {"a": 6.032, "b": 6.565, "c": 6.568}, "sites": [["Ti", "2a", 0, 0, 0], ["Ti", "4f", 0.2513, 0.5, 0], ["Sn", "2b", 0, 0.5, 0.5], ["O", "4i", 0, 0, 0.3072], ["O", "4j", 0.5, 0, 0.3105], ["O", "8n", 0.2384, 0.1997, 0]], "relaxed_in": "r²SCAN", "starting_structure": "an ordered model of a disordered alloy, made by putting other elements into a structure from the Materials Project or the Crystallography Open Database and relaxing it with the learned potential PET-OMat"}, "ground_state": {"method": "r²SCAN", "program": "dft", "energy_above_hull_meV_per_atom": 37, "magnetic_order": "none"}, "notes_on_the_results": {"notes": ["No barrier is given for interstitial O, since the search in the learned potential failed to reach the saddle of a hop that may decide the barrier, and a second search, in PET-OMat, gave no sound path either. So DFT had no sound path to calculate. The search ran in the learned potential PET-MAD, in a supercell of 48 atoms that repeats every 8.9 Å, with the crystal's lattice held. The interstitial and its saddles were then relaxed again in a cell of 288 atoms (15.2 Å), whose energies are given. The potential has no notion of charge. The interstitial can rest in several forms. Form A is at (0.07, 0.09, 0.29), with 2 Ti at 2.01 Å and 1 O at 1.44 Å. Form B, which is 0.48 eV higher, is at (0.32, 0.27, 0.39), with 2 Ti at 2.02 Å and 1 O at 1.45 Å. Form C, which is 0.78 eV higher, is at (0.45, 0.10, 0.27), with 1 Ti at 1.95 Å, 1 Sn at 2.09 Å and 1 O at 1.47 Å. Energies are counted from the interstitial's lowest form. The interstitial's lowest hops are one from form A to form A, of 0.74 Å, with its saddle at 0.23 eV; another from form A to form A, of 0.74 Å, at 0.50 eV; one from form B to form C, in which 2 atoms move together, by 2.86 and 0.79 Å, at 1.23 eV; one from form A to form B, in which 2 atoms move together, by 2.28 and 0.82 Å, at 1.25 eV in the smaller cell. A saddle that is given only for the smaller cell couldn't be followed into the larger. Of 40 candidate hops, 4 were followed to a saddle. As the potential relaxes them, without DFT, the hops that it followed to a saddle cross the crystal along a at 1.25 eV, which is at best an upper limit. That figure doesn't count as a value. As the potential relaxes it, a form of the interstitial has equivalent places 0.6 Å apart, which the search counts as one. No saddle was sought for the step between them, so if the path needs that step, the barrier may be higher. Halfway along, and roughly relaxed by the potential in the smaller cell, 3 hops whose saddles weren't reached lie at 0.01 eV, 0.23 eV (though its saddle is probably over 0.43) and 0.52 eV. The search broke down there, so that is no result. 2 of their bands had their highest images at 18.18 eV and 4.28 eV when given up, which is no result either. The search was then repeated with PET-OMat as the potential. As the potential relaxes them, without DFT, the hops that it followed to a saddle cross the crystal along a at 1.11 eV, which is at best an upper limit. That figure doesn't count as a value. As the potential relaxes it, a form of the interstitial has equivalent places 0.6 Å apart, which the search counts as one. No saddle was sought for the step between them, so if the path needs that step, the barrier may be higher. Halfway along, and roughly relaxed by the potential in the smaller cell, 2 hops whose saddles weren't reached lie at 0.19 eV (though its saddle is probably over 0.36) and 0.47 eV. The search broke down there, so that is no result. Their bands had their highest images at 16.50 eV and 38.14 eV when given up, which is no result either. Every barrier, place, length and energy here, but the perfect crystal's, comes from structures that the learned potential relaxed and DFT didn't. Fixed settings of the search for hops, unless a run says otherwise: BFGS relaxes the defect's forms to 0.015 eV/Å or for 150 steps, whichever comes first. A band starts with 5 to 9 images between its ends, and has springs of 1 eV/Å² and the improved tangent. FIRE moves it to 0.3 eV/Å or for 25 steps, and then, with its top image climbing and looser limits for the others, to 0.04 eV/Å or for 80 steps. A band that passes a resting place is split there. A top image that hasn't settled is then moved on its own, by BFGS. A hop is given up if its ends relax to other places, if over 0.12 eV/Å is left on its top image, or if an atom jumps over 2.2 Å between images. In a larger cell BFGS relaxes each form and saddle to 0.01 eV/Å or for 110 steps, with a saddle kept from moving along its band. Any band still running 120 minutes into the search is stopped, and so is any relaxation at 180 minutes. Within one search, any second potential only recalculates the energies, with no atom moved, and its figures aren't given here."]}, "run_times": {"this_calculation": ["The learned potential PET-MAD, relaxations and nudged elastic bands for an interstitial's hops (49 atoms, at least 4 paths, minima and saddles relaxed again with 289 atoms): 61 min on 16 vCPUs (AMD EPYC).", "The learned potential PET-OMat, relaxations and nudged elastic bands for an interstitial's hops (49 atoms, at least 12 paths, minima and saddles relaxed again with 289 atoms): 27 min on 16 vCPUs (Intel Xeon).", "Together these used 23 vCPU-hours."]}}